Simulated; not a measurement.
{"material": "amorphous SiO₂/largely crystalline HfO₂ with an oxide layer of 75% Li and 25% Sr", "family": "dipole layers between amorphous silica and largely crystalline hafnia", "design": {"dopant": "Sr", "codopant": "Li", "share": 75}, "added_cations_1e14_per_cm2": {"Li": 5.44, "Sr": 1.81}, "method": "Learned potentials made this structure. NEP89 quenched the two films, and PET-MAD relaxed them, and then, with every mass set to 25 u, melted the middle of the stack at 5000 K, held it at 3200 K for 4.5 ps, cooled it to 1400 K in 9 ps and then to 100 K, and relaxed it. r²SCAN at 500 eV (PAW, Γ point, dipole correction) then relaxed it for up to 12 steps, towards 0.12 eV/Å. Atoms tagged 0 stayed where the potentials put them, and those tagged 2 moved as one body. The undoped stacks' and crystalline oxides' values were calculated beforehand in the DFT code, with the same PAW files. A threshold shift is the vacuum step of a blank, which is the same stack with a layer of HfO₂, less this stack's.", "check_against_measurements": "This method missed its check: for six elements, differences between mean shifts were 0.32 V off, where 0.25 was allowed and predicting no change gives 0.44. That supports a large change's direction, and not its size. The other quantities are unchecked. No measured shift was compared for Li. Measured with Sr alone, in other stacks: the most negative of five caps of unknown dose (Kirsch et al., Applied Physics Letters, 2008), whose shifts were 0.25 to 0.6 V in size (Sivasubramani et al., VLSI Symposium 2007).", "limits": "There is no silicon channel, gate metal or fixed charge, and the layer was put at the interface by hand. The potentials have no explicit long-range electrostatics. PET-MAD's energies favour large dipoles more than r²SCAN's do, so it probably exaggerates differences between layers. The slab's free faces can set its gap. The melt's height is fixed by an assumed volume for each oxide, which the added thickness mostly repeats.", "note": "This is one small glass. Its step scatters from glass to glass by 0.6 to 1.2 V, depending on the layer, so only the mean of many is a prediction. A state's shares are as the DFT code divides it among the atoms, and another division would give other shares.", "zero_of_the_shifts": "The blank only adds HfO₂ to HfO₂, which should shift nothing, yet its vacuum step lies 0.26 ± 0.05 V from that of the stack with no layer, for an unknown cause. So the zero of these shifts is unsure by about that much, and those from the blank were mostly more negative than the measured ones.", "threshold_shift_of_all_cells_V": {"mean": -1.035, "standard_error": 0.076, "cells": 128, "mean_from_the_stack_with_no_layer": -0.77}, "r2SCAN": {"vacuum_step_hafnia_less_silica_eV": 0.626, "slab_gap_eV": 3.456, "highest_filled_state_shares": {"Si": 0.0, "O": 0.94, "Hf": 0.05, "Li": 0.0, "Sr": 0.0}, "lowest_empty_state_shares": {"Si": 0.3, "O": 0.66, "Hf": 0.02, "Li": 0.02, "Sr": 0.0}, "threshold_shift_V": -2.252, "largest_force_left_eV_per_angstrom": 0.043, "dopants": {"Li": {"effective_coordination_number": 3.44, "oxygen_bond_angstrom": 1.93, "share_of_its_oxygens_on_Si": 0.6, "share_of_its_oxygens_on_Hf": 0.6}, "Sr": {"effective_coordination_number": 6.42, "oxygen_bond_angstrom": 2.548, "share_of_its_oxygens_on_Si": 0.5, "share_of_its_oxygens_on_Hf": 0.64}}, "Si_O_Si_bridges": 42, "oxygens_on_one_Si": 12, "O_O_bonds": 0}, "structure_from_the_learned_potentials": {"cell_angstrom": [10.5, 10.5, 28.0], "elements": "Si Si O O Si O O Si O Si Si Si O O O O Si Si O O O O Si O O O O O Si O Si O O O O O Si O Si O Si O O O O O O O O O Si O Si Si Si Si O Si O O O O O Si Si O O O O O O Si O O O O O O Hf O O O O O Hf O O Hf O Hf O O Hf O O O Hf Hf O Hf Hf O O Hf O O O O Hf Hf O Hf Hf Hf O O O O Hf O O O O O O O Hf O Hf Hf O O Hf O O O O Hf Hf Hf O Hf O O Li O Sr Li Li O O O Li O Li Li Sr", "tags": "1001111011100101110100101010010110101001110001111110100011100001001110101122122121122222211111211212222112122221212111122211111121222121212111221111111111111", "positions_angstrom": [[6.266, 6.625, 12.453], [10.06, 7.42, 6.4], [2.42, 7.739, 7.538], [3.788, 8.231, 9.928], [8.781, 0.999, 11.972], [0.617, 3.46, 9.589], [6.03, 5.958, 9.6], [6.4, 3.985, 6.946], [5.359, 10.172, 10.532], [2.899, 2.035, 12.024], [6.722, 9.261, 16.579], [7.18, 6.887, 6.094], [9.618, 8.591, 7.452], [3.036, 1.388, 13.52], [2.889, 2.609, 8.462], [0.816, 9.564, 10.167], [0.313, 3.397, 11.176], [7.166, 4.902, 9.593], [6.654, 5.325, 6.004], [10.131, 4.75, 11.865], [2.307, 5.9, 5.743], [6.117, 7.909, 5.363], [5.105, 4.066, 11.234], [0.992, 3.598, 6.937], [4.018, 4.328, 10.097], [8.722, 7.001, 5.534], [9.892, 7.461, 11.182], [6.251, 1.048, 8.51], [8.091, 9.01, 7.817], [5.265, 5.306, 12.292], [3.432, 8.661, 8.388], [2.418, 1.042, 10.756], [1.691, 3.178, 12.042], [0.709, 1.144, 8.384], [6.633, 3.742, 10.72], [4.889, 4.062, 7.516], [9.182, 6.018, 11.355], [2.571, 5.163, 8.217], [4.986, 8.916, 5.988], [1.02, 8.763, 12.75], [1.693, 0.248, 9.456], [9.408, 10.01, 11.894], [0.806, 8.001, 5.496], [0.138, 6.085, 7.161], [6.625, 2.439, 6.365], [4.04, 9.099, 12.617], [7.548, 1.033, 10.912], [7.843, 6.08, 12.335], [9.825, 2.151, 11.488], [8.655, 5.466, 9.949], [1.004, 7.482, 13.855], [2.778, 10.134, 8.381], [0.042, 8.938, 11.47], [1.266, 2.675, 8.271], [3.678, 4.028, 8.583], [6.469, 0.862, 6.885], [1.844, 8.058, 15.124], [4.675, 8.843, 11.202], [10.46, 4.194, 15.401], [7.447, 4.266, 8.146], [7.717, 10.283, 6.829], [4.834, 8.659, 7.594], [3.55, 8.438, 5.301], [6.698, 0.21, 9.832], [1.484, 5.181, 6.991], [7.299, 7.582, 7.579], [4.393, 2.765, 11.955], [7.629, 9.434, 9.31], [5.287, 9.076, 17.265], [5.354, 0.035, 5.961], [5.978, 7.842, 11.405], [2.321, 7.546, 5.924], [9.944, 7.126, 14.221], [7.444, 7.84, 16.263], [3.655, 4.337, 22.647], [6.1, 7.832, 22.695], [0.258, 2.952, 17.793], [6.42, 6.08, 20.883], [7.536, 0.832, 21.163], [5.045, 4.164, 18.747], [3.699, 6.076, 20.687], [3.142, 7.797, 18.812], [0.463, 7.949, 18.99], [8.953, 9.579, 20.686], [7.537, 4.331, 21.169], [8.907, 7.832, 22.644], [3.654, 0.832, 22.638], [2.288, 7.829, 21.165], [6.095, 0.827, 22.688], [3.925, 2.627, 15.083], [10.161, 0.387, 18.696], [5.478, 3.815, 14.798], [9.295, 9.081, 18.626], [5.04, 2.412, 16.806], [8.901, 0.834, 22.639], [7.808, 7.931, 19.126], [9.134, 6.805, 15.992], [10.201, 6.079, 22.272], [10.139, 5.682, 17.433], [2.288, 4.331, 21.169], [4.953, 9.578, 22.267], [6.418, 2.582, 20.881], [1.173, 9.58, 20.885], [9.126, 3.876, 17.15], [8.319, 1.36, 13.478], [6.099, 4.327, 22.699], [6.67, 10.072, 15.135], [8.947, 2.585, 20.687], [4.95, 6.078, 22.275], [2.285, 0.832, 21.167], [3.698, 2.588, 20.688], [1.5, 4.244, 16.7], [7.54, 7.829, 21.168], [3.929, 2.435, 18.589], [1.169, 6.079, 20.878], [2.402, 6.098, 16.954], [5.978, 7.14, 13.929], [10.307, 0.754, 15.836], [0.967, 1.007, 17.477], [8.905, 4.337, 22.645], [3.701, 9.577, 20.682], [1.168, 2.58, 20.877], [2.484, 0.938, 19.057], [7.656, 4.104, 18.42], [10.07, 8.417, 16.737], [2.486, 4.326, 18.842], [8.397, 0.78, 15.514], [2.329, 9.816, 17.201], [10.2, 9.579, 22.274], [6.161, 4.106, 16.996], [0.85, 7.828, 22.695], [0.844, 0.832, 22.696], [4.95, 2.58, 22.274], [7.898, 2.588, 16.07], [0.848, 4.328, 22.695], [2.582, 2.385, 16.797], [3.657, 7.83, 22.637], [1.53, 7.973, 17.267], [10.199, 2.58, 22.272], [3.831, 5.836, 18.497], [5.058, 0.849, 18.926], [3.916, 9.79, 18.578], [6.424, 9.578, 20.875], [8.947, 6.082, 20.686], [6.071, 7.608, 9.117], [2.678, 4.115, 14.977], [7.743, 3.831, 13.835], [10.222, 6.246, 19.303], [5.646, 9.073, 13.849], [7.892, 10.193, 17.286], [7.793, 5.198, 15.913], [1.747, 6.211, 13.276], [1.119, 4.53, 13.744], [5.089, 5.83, 16.856], [6.367, 6.552, 15.667], [2.582, 9.85, 13.487], [3.735, 6.254, 14.609]]}, "structure_after_r2SCAN": {"cell_angstrom": [10.5, 10.5, 28.0], "elements": "Si Si O O Si O O Si O Si Si Si O O O O Si Si O O O O Si O O O O O Si O Si O O O O O Si O Si O Si O O O O O O O O O Si O Si Si Si Si O Si O O O O O Si Si O O O O O O Si O O O O O O Hf O O O O O Hf O O Hf O Hf O O Hf O O O Hf Hf O Hf Hf O O Hf O O O O Hf Hf O Hf Hf Hf O O O O Hf O O O O O O O Hf O Hf Hf O O Hf O O O O Hf Hf Hf O Hf O O Li O Sr Li Li O O O Li O Li Li Sr", "tags": "1001111011100101110100101010010110101001110001111110100011100001001110101122122121122222211111211212222112122221212111122211111121222121212111221111111111111", "positions_angstrom": [[6.285, 6.642, 12.379], [10.06, 7.42, 6.4], [2.42, 7.739, 7.538], [3.769, 8.213, 9.915], [8.81, 0.953, 11.869], [0.61, 3.496, 9.541], [5.981, 5.931, 9.525], [6.4, 3.985, 6.946], [5.329, 10.168, 10.503], [2.866, 1.976, 11.975], [6.895, 9.133, 16.292], [7.18, 6.887, 6.094], [9.618, 8.591, 7.452], [3.023, 1.245, 13.404], [2.889, 2.609, 8.462], [0.786, 9.525, 10.037], [0.304, 3.368, 11.115], [7.135, 4.896, 9.586], [6.654, 5.325, 6.004], [10.088, 4.696, 11.8], [2.307, 5.9, 5.743], [6.117, 7.909, 5.363], [5.086, 4.063, 11.252], [0.992, 3.598, 6.937], [4.006, 4.286, 10.1], [8.722, 7.001, 5.534], [9.891, 7.43, 11.032], [6.251, 1.048, 8.51], [8.091, 9.01, 7.817], [5.237, 5.367, 12.211], [3.432, 8.661, 8.388], [2.402, 1.015, 10.696], [1.672, 3.129, 11.98], [0.709, 1.144, 8.384], [6.609, 3.744, 10.717], [4.889, 4.062, 7.516], [9.185, 6.006, 11.303], [2.571, 5.163, 8.217], [4.986, 8.916, 5.988], [1.07, 8.7, 12.56], [1.675, 0.232, 9.42], [9.405, 9.957, 11.778], [0.806, 8.001, 5.496], [0.138, 6.085, 7.161], [6.625, 2.439, 6.365], [4.053, 9.038, 12.597], [7.546, 1.031, 10.858], [7.847, 6.081, 12.27], [9.851, 2.088, 11.345], [8.62, 5.474, 9.905], [1.131, 7.342, 13.554], [2.778, 10.134, 8.381], [0.04, 8.895, 11.342], [1.266, 2.675, 8.271], [3.678, 4.028, 8.583], [6.469, 0.862, 6.885], [1.969, 7.915, 14.822], [4.669, 8.821, 11.175], [10.55, 4.133, 15.132], [7.447, 4.266, 8.146], [7.717, 10.283, 6.829], [4.834, 8.659, 7.594], [3.55, 8.438, 5.301], [6.676, 0.193, 9.821], [1.484, 5.181, 6.991], [7.299, 7.582, 7.579], [4.347, 2.776, 11.996], [7.608, 9.416, 9.302], [5.436, 8.889, 16.905], [5.354, 0.035, 5.961], [6.005, 7.842, 11.298], [2.321, 7.546, 5.924], [10.084, 6.919, 13.91], [7.672, 7.76, 15.909], [3.781, 4.161, 22.29], [6.226, 7.655, 22.338], [0.408, 2.776, 17.469], [6.546, 5.903, 20.526], [7.662, 0.656, 20.806], [5.158, 4.004, 18.455], [3.825, 5.9, 20.33], [3.291, 7.643, 18.472], [0.63, 7.788, 18.684], [9.079, 9.403, 20.329], [7.663, 4.154, 20.812], [9.033, 7.656, 22.286], [3.78, 0.656, 22.281], [2.414, 7.652, 20.807], [6.221, 0.651, 22.331], [4.105, 2.556, 14.78], [10.335, 0.214, 18.33], [5.692, 3.724, 14.522], [9.456, 8.907, 18.318], [5.195, 2.294, 16.486], [9.027, 0.658, 22.282], [7.956, 7.746, 18.748], [9.312, 6.648, 15.722], [10.327, 5.903, 21.915], [10.31, 5.543, 17.203], [2.414, 4.155, 20.812], [5.079, 9.401, 21.909], [6.544, 2.406, 20.523], [1.299, 9.404, 20.528], [9.267, 3.786, 17.039], [8.391, 1.339, 13.36], [6.225, 4.15, 22.341], [6.832, 10.017, 14.893], [9.073, 2.409, 20.329], [5.076, 5.902, 21.917], [2.411, 0.655, 20.81], [3.824, 2.411, 20.331], [1.632, 4.096, 16.402], [7.666, 7.653, 20.811], [4.063, 2.266, 18.253], [1.295, 5.903, 20.52], [2.532, 5.954, 16.633], [6.003, 7.183, 13.834], [10.461, 0.585, 15.478], [1.13, 0.845, 17.118], [9.031, 4.161, 22.287], [3.827, 9.401, 20.325], [1.294, 2.404, 20.52], [2.633, 0.762, 18.694], [7.769, 3.992, 18.269], [10.246, 8.256, 16.422], [2.604, 4.161, 18.488], [8.535, 0.702, 15.35], [2.502, 9.655, 16.832], [10.326, 9.403, 21.916], [6.314, 3.976, 16.754], [0.976, 7.651, 22.337], [0.97, 0.655, 22.339], [5.076, 2.404, 21.916], [8.067, 2.508, 15.932], [0.974, 4.151, 22.338], [2.732, 2.244, 16.452], [3.783, 7.654, 22.28], [1.693, 7.82, 16.97], [10.325, 2.404, 21.914], [3.959, 5.675, 18.19], [5.209, 0.684, 18.545], [4.069, 9.626, 18.236], [6.55, 9.402, 20.518], [9.073, 5.906, 20.329], [6.128, 7.615, 9.205], [2.827, 4.02, 14.684], [8.036, 3.788, 13.707], [10.399, 6.114, 19.026], [5.64, 9.067, 13.786], [8.027, 10.06, 17.056], [7.928, 5.101, 15.765], [1.907, 6.129, 12.906], [1.267, 4.476, 13.531], [5.226, 5.691, 16.583], [6.5, 6.482, 15.514], [2.559, 9.711, 13.553], [3.84, 6.18, 14.404]]}, "run_times": ["melt and quench of 2 cells with the learned potential PET-MAD, 64 runs (157 atoms): 3,216 to 5,076 s each on 4 vCPUs (AMD EPYC).", "r²SCAN relaxation, 128 runs (157 atoms): 80 to 782 s each on 16 vCPUs (AMD EPYC, Intel Xeon).", "HSE06 single point, 4 runs (157 atoms): 375 to 654 s each on 16 vCPUs (AMD EPYC)."]}